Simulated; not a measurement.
{"formula": "NiTiO3", "space_group": "R-3", "property": "the paramagnet's gap, local moments and mass enhancement, from its d electrons' repulsion", "method": {"name": "DFT+DMFT, starting from the crystal as relaxed in r²SCAN+U (U = 2.4 eV on Ni and 1.4 eV on Ti)", "program": "w2dynamics 1.1.5; Quantum ESPRESSO 7.5; TRIQS 4.0.2", "settings": {"double_counting": "following", "kelvin": 600, "anion_u": true}, "run_in": "r²SCAN+DMFT at 600 K", "by_quantity": ["band gap: r²SCAN+DMFT at 600 K, paramagnetic"], "in_general": "Dynamical mean-field theory solves open d shells' density–density repulsion by quantum Monte Carlo, without magnetic order, spin–orbit coupling or correlations between atoms. It starts from DFT, with a fixed U lowering anions' p levels. U is from linear response (±0.5 eV), and J 70% of the atom's. Gaps are mostly within 1 eV of measurement (Fe₂O₃'s is nearly doubled), γ within about threefold. Some Mott insulators stay metallic. Its bands are r²SCAN's, or PBEsol's if that loop fails, lets a d count run away or loses a high spin. In our tests its gaps on r²SCAN's and PBEsol's bands differed by up to about 0.8 eV, either way. On r²SCAN's its γ was lower in 9 of 10 metals, typically by 15%, and so further below measurement in 8. On r²SCAN's bands over a third of the high-spin oxides of Mn, Fe and Co didn't settle, and so got no values. On PBEsol's, the fluoride MnF₂'s gap is 2 to 4 eV too narrow. Quantum ESPRESSO gives the bands and U. TRIQS gives the orbitals and lattice sums, and w2dynamics the Monte Carlo, which TRIQS repeats. Our own scripts run the loop, fit the self-energy, and derive gaps, masses and γ.", "caveats": ["A broad band may give none, though it holds many states. The gap is found from a self-energy that is continued from imaginary frequencies, so gaps that differ by under about 0.4 eV may differ only by noise.", "Hund's coupling, the double counting and the use of a U on anions were chosen here to suit measured gaps, masses and heat capacities, perhaps including this crystal's."]}, "structure": {"cell": {"a": 5.042, "c": 13.797}, "sites": [["Ni", "6c", 0, 0, 0.1496], ["Ti", "6c", 0, 0, 0.356], ["O", "18f", 0.0157, 0.7015, 0.2533]], "relaxed_in": "r²SCAN+U (U = 2.4 eV on Ni and 1.4 eV on Ti)", "starting_structure": "a measured one from the Crystallography Open Database"}, "values": {"paramagnet's_state_by_DMFT_(insulator_semimetal_bad_metal_damped_metal_or_Fermi_liquid)": "insulator", "paramagnet's_gap_by_DMFT_in_eV": 3.5, "magnetic_ions'_share_of_the_states_at_the_poorer_edge_of_the_gap_by_DMFT_taken_as_0_if_there_is_no_gap_or_a_wide_band_sets_it_in_%": 2, "mass_enhancement_by_DMFT": null, "electronic_heat_capacity_coefficient_γ_by_DMFT_per_formula_unit_in_mJ/(mol_K²)": null, "paramagnet's_largest_lasting_local_moment_along_one_axis_by_DMFT_in_μB": 1.9, "largest_instantaneous_local_moment_along_one_axis_by_DMFT_in_μB": 1.9}, "notes_on_the_results": {"notes": ["DFT+DMFT of the paramagnet at 600 K, by w2dynamics and TRIQS on Quantum ESPRESSO's r²SCAN bands without spin (with a GGA's pseudopotentials). The p levels are lowered by a fixed U, from linear response in other compounds: 8 eV on O. The d shells have U from linear response in PBEsol and J at 70% of the free atom's: 9.0 and 0.93 eV for Ni. Those of Ti have too few states just above or just below the Fermi level to count as open, and were left as bands.", "The paramagnet is an insulator, with a gap of 3.5 eV, where the bands have none. In their nearest 0.5 eV, the main bodies of states are 49% Ni d on the filled side and 2% Ni d on the empty one.", "Ni's d shell holds 8.10 electrons with its share of the bonds (8.28 in the bands), and that number fluctuates by ±0.36. Electrons in each orbital, lowest level first (x lies along a, and z at right angles to a and b): t₂g 2.00 × 2; t₂g (dz²) 1.99; eg 1.06 × 2.", "Ni's moment is 1.90 μB at any instant, as a root mean square along one axis, and 1.86 μB of that lasts rather than being screened. Its d states peak at about −3.0 and +5.0 eV from the middle of the gap. Peaks that lie over 1 eV away are rough, and may merge. A broad band may give none, though it holds many states. The gap is found from a self-energy that is continued from imaginary frequencies, so gaps that differ by under about 0.4 eV may differ only by noise."]}, "run_times": {"this_calculation": ["Quantum ESPRESSO, DFPT@PBEsol linear-response Hubbard U with its ground state (10 atoms, 1 perturbed atom, coarse k- and q-meshes): 6.6 min on 16 vCPUs (AMD EPYC)."]}}